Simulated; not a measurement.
{"formula": "Cu2HgGeS4", "space_group": "Pmn2_1", "property": "vacancy", "of": {"defect": "Ge vacancy", "ends_as": "Cu on Ge's site beside a vacancy of Cu", "charge": 0}, "method": {"name": "r²SCAN supercell, relaxed in a fixed cell", "program": "dft", "known_error": "In 25 pure metals the vacancy's energy was 0.3 eV from the measured one on average and up to 1.1 eV off, and five vacancies other than O's in compounds with a gap were 0.2 to 1.1 eV too low; no alloy or metallic compound was checked, and of magnetic compounds only two oxides, whose O vacancies were 0.3 and 0.9 eV too high."}, "notes": ["It is in a supercell of 64 atoms that repeats every 11.9 Å.", "In the compound the chemical potential of Ge is at most its element's, and wherever it is lower, the vacancy costs less by as much.", "This functional tends to spread holes that may really be localised, with a distortion and a deep level, and no starting structure was made to localise a single one.", "Only the neutral defect was calculated, though in a crystal with a gap a charged one may cost less.", "The values leave out spin–orbit coupling.", "The remaining notes are on the crystal's structure and ground state.", "r²SCAN puts Cu's and Ag's filled d levels too high, so such a compound's gap is typically 0.6 to 1.1 eV too narrow, and can close."], "values": {"formation_energy_with_its_atom_put_in_its_element_eV": 1.91, "the_same_with_no_atom_moved_eV": 3.81, "element_as": "Ge (space group Fd-3m)", "change_of_net_moment_muB": null}, "structure": {"cell": {"a": 7.704, "b": 6.544, "c": 6.316}, "sites": [["Cu", "4b", 0.2495, 0.1698, 0], ["Hg", "2a", 0, 0.3448, 0.4947], ["Ge", "2a", 0, 0.6776, 0.0033], ["S", "2a", 0, 0.3432, 0.091], ["S", "2a", 0, 0.7088, 0.6479], ["S", "4b", 0.2297, 0.8446, 0.1382]], "relaxed_in": "r²SCAN", "starting_structure": "a calculated one from the Materials Project"}, "ground_state": {"method": "r²SCAN", "program": "dft", "energy_above_hull_meV_per_atom": 1, "magnetic_order": "none"}, "notes_on_the_results": {"notes": ["Relaxing moves the nearest atoms: 4 S by 0.01 Å inwards on average. One Cu atom moves into the empty site and leaves its own, so the defect is an antisite beside a vacancy of Cu. The distances that shorten by 0.4 Å or more, to under 3.6 Å, are 1 Cu–S from 4.21 to 2.24 Å, 1 Cu–S from 5.77 to 2.26 Å and 1 Cu–S from 4.35 to 2.26 Å.", "The crystal's gap in r²SCAN is 0.36 eV, and the vacancy leaves 4.0 holes in the valence band or near it. Electrons or holes crowd the band of so small a cell, and an estimate of that, 0.20 eV, has been taken off the energy. Even so, the vacancy's energy can lie 0.5 eV from a lone one's. With those carriers in the bands, its moment is unsure.", "A learned potential (PET-OMat) gave DFT its first guess. It also pushed the atoms around this vacancy to look for other minima, and the lowest that it reached in that way led DFT to a higher form. Six further starting structures for DFT had a new bond or two between the vacancy's anions. Those gave no clearly lower form. The potential also relaxed nearby atoms of other elements into the empty site. Only its lowest result was a further starting structure for DFT, with one Cu moved in from 3.8 Å away. That led to the lowest form. No run began with a new bond between the anions around the site that the Cu left, which might lower the form with the moved Cu. A form with the site still empty could persist behind a barrier, which wasn't calculated. Such a search can miss a still lower form. Also relaxed: the same site from its first guess, 1.15 eV higher (its largest move is Hg's 0.33 Å); the same site from a pushed guess, 1.54 eV higher (its largest move is S's 0.90 Å and its shortest new contact is S–S at 2.14 Å); the same site from a starting structure with bonded anions, 1.73 eV higher (its largest move is S's 1.12 Å and its shortest new contact is S–S at 2.20 Å); the same site from a starting structure with bonded anions, 2.13 eV higher. Part of that comparison is only on the relaxation's coarser k-points."]}, "run_times": {"this_property": ["The learned potential PET-OMat, relaxations of a supercell with a vacancy (63 atoms, 1 defect position): 36 s on 16 vCPUs (AMD EPYC).", "r²SCAN relaxation in a fixed cell, 18 runs (63 atoms, 2×2×2 k-mesh): from 45 s (6 steps) to 2.1 min (spin-polarised, 5 steps) on 16 vCPUs (AMD EPYC), summing to 24 min.", "r²SCAN relaxation in a fixed cell, 2 runs (2×2×2 k-mesh): 4.1 min (63 atoms, 5 steps) and 7.3 min (64 atoms, 7 steps) on 4 vCPUs (Intel Xeon).", "r²SCAN single point, 36 runs (63 atoms, spin-polarised): from 40 s to 2.8 min (both of those: 2×2×2 k-mesh) on 16 vCPUs, summing to 44 min.", "r²SCAN single point, 7 runs: from 14 s (16 atoms, 32 k-points) to 14 min (63 atoms, 2×2×2 k-mesh, spin-polarised) on 4 vCPUs, summing to 56 min.", "Together these used 23 vCPU-hours.", "Its runs, timed or not, include those on the perfect crystal, but not any shared ones behind its element's energy.", "Besides those, the learned potential PET-OMat, relaxations with an atom of another element moved into the empty site: 6 min on 16 vCPUs (AMD EPYC), for 64 vacancies at once."]}}